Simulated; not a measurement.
{"formula": "Ag2ZnScF7", "space_group": "Imm2", "property": "phonon spectrum", "method": {"name": "harmonic phonons by finite displacements in r²SCAN", "program": "Our DFT code for the forces and phonopy 4.13 for the interpolation, with our own scripts for the force constants and sums", "known_error": "In our tests of r²SCAN, 11 of 136 crystals with a measured structure had an imaginary mode, and in 7 crystals whose lowest mode was at 20i to 73i cm⁻¹, VASP's lay within 9 cm⁻¹ of it."}, "notes": ["The force constants are from frozen waves at 5 distinct wavevectors, on a superlattice that is at least 14 Å across.", "The LO–TO splitting is from Born charges and ε∞ found by perturbation theory in our DFT code with r²SCAN.", "The optical frequencies at Γ are without the shift of the longitudinal modes.", "The zone's boundary is listed only where a wave doubles the cell.", "The dispersion's lines are in the reciprocal axes of the conventional cell, and run from Γ up to the wave that doubles the primitive cell. A point with * is interpolated, which is least sure for the lowest branches, and can make a real mode imaginary. At ζ = 0 the longitudinal modes have their shift for that direction.", "A negative frequency is an imaginary one.", "Wavevectors q are in the reciprocal axes of the conventional cell. After ≡ comes the shortest equivalent one.", "The remaining notes are on the crystal's structure and ground state.", "r²SCAN puts Cu's and Ag's filled d levels too high, so such a compound's gap is typically 1 to 2 eV too narrow, and can close."], "caution": "Some of these results are doubtful; see the notes after them.", "structure": {"cell": {"a": 7.445, "b": 10.61, "c": 7.785}, "sites": [["Ag", "4c", 0.2431, 0, 0], ["Ag", "4d", 0, 0.2635, 0.2146], ["Zn", "4c", 0.2477, 0, 0.4661], ["Sc", "4d", 0, 0.2485, 0.7186], ["F", "2a", 0, 0, 0.3762], ["F", "2b", 0, 0.5, 0.0489], ["F", "4d", 0, 0.1552, 0.948], ["F", "4d", 0, 0.3474, 0.4932], ["F", "8e", 0.1979, 0.133, 0.6458], ["F", "8e", 0.1999, 0.3663, 0.7857]], "relaxed_in": "r²SCAN", "starting_structure": "a calculated one from the Materials Cloud three-dimensional crystals database, as copied in the data set Massive Atomic Diversity"}, "values": {"has_imaginary_modes": true, "most_imaginary_frequency_cm-1": -30, "most_imaginary_at": "q = (0, 0, 1) ≡ (0, 1, 0)", "highest_frequency_cm-1": 592, "optical_frequencies_at_gamma_cm-1": [-18, 17, 23, 24, 45, 53, 55, 60, 62, 62, 65, 78, 87, 91, 95, 110, 115, 122, 126, 132, 132, 137, 141, 144, 149, 152, 154, 164, 167, 170, 177, 184, 190, 193, 196, 196, 220, 226, 241, 257, 268, 272, 278, 288, 303, 305, 315, 341, 345, 355, 373, 393, 406, 408, 410, 452, 478, 486, 494, 512, 521, 539, 552], "highest_longitudinal_frequency_at_gamma_cm-1": 582, "frequencies_at_zone_boundary_cm-1": {"q = (0, 0, 1) ≡ (0, 1, 0)": [-30, -10, 20, 29, 34, 46, 46, 57, 59, 59, 63, 75, 75, 84, 87, 89, 92, 98, 105, 106, 109, 126, 127, 127, 139, 147, 154, 154, 159, 167, 167, 187, 192, 204, 204, 210, 214, 215, 218, 223, 236, 241, 244, 247, 258, 269, 288, 288, 296, 309, 315, 321, 373, 389, 396, 396, 427, 440, 442, 449, 468, 484, 542, 542, 577, 582], "q = (1/2, 0, 1/2)": [-17, 10, 20, 24, 32, 34, 40, 50, 58, 62, 73, 73, 77, 78, 83, 91, 98, 101, 105, 107, 125, 126, 129, 130, 138, 138, 141, 151, 155, 160, 169, 175, 182, 198, 203, 207, 208, 223, 224, 229, 233, 235, 240, 256, 260, 261, 264, 287, 294, 302, 333, 341, 369, 379, 411, 414, 427, 428, 442, 457, 496, 498, 514, 532, 560, 592], "q = (0, 1/2, 1/2)": [-8, 16, 24, 27, 36, 37, 45, 49, 50, 55, 63, 70, 74, 82, 88, 92, 93, 98, 104, 108, 112, 120, 131, 140, 141, 148, 155, 157, 158, 161, 164, 167, 175, 184, 191, 197, 199, 216, 219, 230, 233, 244, 254, 255, 260, 265, 281, 296, 299, 312, 321, 347, 366, 376, 379, 426, 431, 440, 448, 468, 492, 507, 511, 545, 556, 562], "q = (1/2, 1/2, 0)": [13, 22, 27, 31, 42, 47, 48, 49, 58, 61, 66, 69, 77, 79, 80, 82, 91, 94, 102, 105, 119, 119, 128, 132, 139, 141, 149, 150, 158, 162, 175, 180, 181, 182, 207, 209, 217, 219, 223, 226, 230, 233, 246, 253, 263, 266, 276, 283, 296, 300, 338, 339, 380, 382, 409, 409, 422, 427, 436, 440, 494, 496, 534, 537, 571, 574]}, "dispersion_cm-1": {"(ζ, 0, 0)": {"ζ = 0": [-18, 0, 0, 0, 17, 23, 25, 45, 53, 55, 60, 62, 62, 65, 78, 87, 93, 96, 110, 115, 122, 126, 132, 132, 137, 141, 144, 152, 153, 154, 167, 170, 177, 184, 190, 193, 196, 196, 217, 220, 226, 241, 257, 268, 272, 278, 288, 303, 305, 315, 345, 352, 355, 373, 393, 406, 408, 410, 478, 486, 486, 494, 521, 538, 552, 582], "ζ = 1/2*": [-23, 14, 22, 29, 36, 36, 53, 54, 59, 63, 66, 72, 78, 81, 85, 86, 87, 89, 99, 108, 115, 124, 124, 132, 140, 143, 152, 158, 161, 163, 170, 171, 176, 192, 196, 209, 212, 218, 218, 228, 238, 238, 246, 262, 263, 265, 273, 285, 286, 311, 325, 346, 377, 388, 400, 409, 422, 429, 444, 460, 465, 492, 531, 546, 565, 586], "ζ = 1": [-30, -10, 20, 29, 34, 46, 46, 57, 59, 59, 63, 75, 75, 84, 87, 89, 92, 98, 105, 106, 109, 126, 127, 127, 139, 147, 154, 154, 159, 167, 167, 187, 192, 204, 204, 210, 214, 215, 218, 223, 236, 241, 244, 247, 258, 269, 288, 288, 296, 309, 315, 321, 373, 389, 396, 396, 427, 440, 442, 449, 468, 484, 542, 542, 577, 582]}, "(0, ζ, 0)": {"ζ = 0": [-18, 0, 0, 0, 23, 25, 30, 45, 53, 55, 60, 62, 62, 70, 78, 87, 91, 95, 110, 118, 122, 126, 132, 132, 137, 141, 144, 149, 154, 164, 166, 170, 177, 184, 190, 191, 193, 196, 196, 221, 226, 257, 268, 272, 276, 288, 289, 303, 305, 315, 341, 345, 355, 374, 393, 408, 410, 411, 452, 486, 494, 512, 520, 539, 552, 564], "ζ = 1/2*": [9, 20, 27, 31, 31, 41, 42, 51, 53, 59, 62, 66, 68, 71, 84, 91, 96, 98, 106, 107, 116, 125, 127, 130, 134, 138, 152, 156, 158, 159, 169, 178, 184, 193, 193, 197, 200, 208, 217, 223, 224, 241, 258, 259, 273, 282, 294, 294, 309, 314, 319, 327, 374, 379, 384, 403, 418, 430, 455, 467, 468, 501, 533, 547, 565, 571], "ζ = 1": [-30, -10, 20, 29, 34, 46, 46, 57, 59, 59, 63, 75, 75, 84, 87, 89, 92, 98, 105, 106, 109, 126, 127, 127, 139, 147, 154, 154, 159, 167, 167, 187, 192, 204, 204, 210, 214, 215, 218, 223, 236, 241, 244, 247, 258, 269, 288, 288, 296, 309, 315, 321, 373, 389, 396, 396, 427, 440, 442, 449, 468, 484, 542, 542, 577, 582]}, "(0, 0, ζ)": {"ζ = 0": [-18, 0, 0, 0, 17, 24, 25, 53, 55, 56, 60, 62, 62, 65, 78, 91, 91, 95, 110, 115, 122, 127, 132, 137, 139, 144, 149, 152, 154, 157, 164, 167, 170, 177, 184, 190, 196, 196, 206, 220, 226, 241, 260, 268, 272, 278, 288, 305, 307, 332, 341, 345, 355, 373, 393, 406, 408, 452, 469, 478, 494, 512, 521, 526, 539, 554], "ζ = 1/2*": [-10, 16, 23, 26, 31, 40, 41, 44, 57, 57, 58, 69, 82, 84, 88, 96, 97, 97, 98, 102, 115, 122, 125, 135, 140, 144, 152, 155, 162, 166, 169, 173, 173, 181, 198, 204, 205, 209, 216, 222, 225, 239, 248, 256, 257, 266, 289, 296, 310, 321, 322, 328, 370, 373, 389, 416, 422, 443, 465, 474, 483, 492, 529, 532, 559, 565], "ζ = 1": [-30, -10, 20, 29, 34, 46, 46, 57, 59, 59, 63, 75, 75, 84, 87, 89, 92, 98, 105, 106, 109, 126, 127, 127, 139, 147, 154, 154, 159, 167, 167, 187, 192, 204, 204, 210, 214, 215, 218, 223, 236, 241, 244, 247, 258, 269, 288, 288, 296, 309, 315, 321, 373, 389, 396, 396, 427, 440, 442, 449, 468, 484, 542, 542, 577, 582]}}, "density_of_states": {"bin_width_cm-1": 40, "percent_of_modes": [7, 12, 12, 11, 10, 10, 7, 6, 3, 4, 5, 4, 3, 3, 2], "percent_imaginary": 1.2}, "mean_frequency_cm-1": null, "zero_point_energy_meV_per_atom": null, "vibrational_entropy_J_per_K_mol_atoms": null, "isochoric_heat_capacity_J_per_K_mol_atoms": null}, "ground_state": {"method": "r²SCAN", "program": "our DFT code", "energy_above_hull_meV_per_atom": 12, "magnetic_order": "none"}, "notes_on_the_results": {"notes": ["There are imaginary modes at 4 of the 5 wavevectors that were calculated. The lowest calculated mode is 30i cm⁻¹ at the zone-boundary point q = (0, 0, 1) ≡ (0, 1, 0). It has 69% of its kinetic energy on Ag and 28% on F, and moves the atoms mostly along b. F moves furthest. So the crystal would distort at 0 K, unless zero-point motion prevents it. Heat can make such a structure stable, which harmonic phonons can't show.", "The sums over the modes don't count as values, since they need every mode to be real. With every imaginary mode, which is 1.2% of all, taken as a real one of the same size, the sums over the zone give a mean frequency of 219 cm⁻¹, a zero-point energy of 40.8 meV per atom, and at 298 K an entropy of 33.1 and a heat capacity of 22.1 J/(K·mol of atoms)."]}, "run_times": {"this_property": ["Our DFT code, r²SCAN single point (22 atoms, 128 k-points): 55 s on 4 vCPUs (AMD EPYC).", "Our DFT code, r²SCAN single point, 169 runs: from 14 s (22 atoms, 128 k-points) to 2.2 min (44 atoms, 64 k-points) on 16 vCPUs (AMD EPYC), summing to 2.8 h.", "Our DFT code, r²SCAN DFPT permittivity and Born charges with their ground state (22 atoms, 48 k-points, further k-points of its own for the field's response): 45 s on 16 vCPUs (AMD EPYC).", "phonopy, phonon spectrum and thermal properties from given force constants (22 atoms): 22 s on 4 vCPUs (Intel Xeon).", "phonopy, phonon density of states from given force constants (22 atoms): 8 s on 4 vCPUs (Intel Xeon).", "phonopy, phonon dispersion from given force constants (22 atoms): 2 s on 4 vCPUs (Intel Xeon).", "Together these used 44 vCPU-hours."]}}